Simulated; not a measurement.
{"formula": "AsTeS3", "space_group": "P2_1/c", "property": "Bader charges", "method": {"name": "r²SCAN+rVV10, with Bader's analysis of the density", "program": "our DFT code", "known_error": "In our tests on over 100 crystals, our DFT code's and VASP's mean charges of an element differed by 0.01 e in the median, and by about 0.3 e at most, in perchlorates, where our DFT code's match a calculation with all the electrons."}, "notes": ["Sites are numbered by element in the order of the structure's list, and are given only where an element's atoms differ by 0.05 e or more.", "A Bader charge is not an oxidation state: in a salt it's usually smaller, and in an alloy it also counts how the atoms share the space.", "Our own script averages the atoms' charges, and gives any maximum of the density on a bond between two like atoms of a non-metal or metalloid to those atoms.", "The values leave out spin–orbit coupling.", "The remaining notes are on the crystal's structure and ground state.", "The ground state's two gaps alone don't show whether spin–orbit coupling has inverted the bands."], "caution": "The crystal's structure or ground state is in some doubt; see the notes after the results.", "structure": {"cell": {"a": 3.569, "b": 16.459, "c": 9.016, "beta": 91.26}, "sites": [["As", "4e", 0.2515, 0.1237, 0.4737], ["Te", "4e", 0.2913, 0.5839, 0.6313], ["S", "4e", 0.2465, 0.7059, 0.9482], ["S", "4e", 0.2528, 0.029, 0.6586], ["S", "4e", 0.2747, 0.0949, 0.0657]], "relaxed_in": "r²SCAN+rVV10", "starting_structure": "a calculated one from the Alexandria database"}, "values": {"mean_charges_e": {"As": 0.86, "Te": 0.97, "S": -0.61}, "charges_of_unlike_sites_e": {"S1": -0.59, "S2": -0.66, "S3": -0.58}, "mean_basin_volumes_Å3": {"As": 21.5, "Te": 25.1, "S": 28.0}}, "ground_state": {"method": "r²SCAN+rVV10", "program": "our DFT code", "energy_above_hull_meV_per_atom": 113, "magnetic_order": "none"}, "notes_on_the_results": {"notes": ["The remaining notes are on the crystal's structure and ground state.", "In r²SCAN+rVV10, a gap as narrow as this crystal's is often half the real one, or less."]}, "run_times": {"this_property": ["Our DFT code, r²SCAN+rVV10 single point with Bader charges (20 atoms, 72 k-points): 20 s on 16 vCPUs (AMD EPYC)."]}}